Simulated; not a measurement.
{"formula": "ScCl3", "space_group": "R-3", "property": "relaxed structure and ground state", "method": {"name": "PBEsol", "program": "dft", "in_general": "The crystal is relaxed with density functional theory in a plane-wave PAW code, using PBEsol, a GGA functional, with spin. DFT starts from a learned potential's guess (PET-MAD or PET-OMat) where that lies near the starting structure, and from the starting structure too where the guess goes far. A few collinear magnetic orders are tried wherever a moment survives, and the relaxation keeps the starting symmetry unless such an order lowers it. All this is at 0 K, for perfectly ordered crystals, without zero-point energy, spin–orbit coupling, a Hubbard U or long-range dispersion forces."}, "values": {"volume_Å3_per_atom": 27.59, "density_g_per_cm3": 2.28, "formation_energy_eV_per_atom": -2.207, "band_gap_eV": 3.87, "least_direct_gap_eV": 3.9, "magnetic_order": "none"}, "structure": {"cell": {"a": 6.361, "c": 18.898}, "sites": [["Sc", "6c", 0, 0, 0.1667], ["Cl", "18f", 0, 0.3637, 0.5749]], "relaxed_in": "PBEsol", "starting_structure": "a measured one from the Crystallography Open Database", "before_relaxation": {"space_group": "R-3", "cell": {"a": 6.378, "c": 17.79}, "sites": [["Sc", "6c", 0, 0, 0.1667], ["Cl", "18f", 0.001, 0.3457, 0.5791]]}}, "measured": ["Measured at 293 K: a = 6.378 Å and c = 17.790 Å (Acta Chemica Scandinavica, 1994; COD 1558410). The relaxed volume is 5.7% larger. In the measured cell, the relaxed fractional coordinates put every atom within 0.14 Å of its measured place."], "notes_on_the_results": {"notes": ["Relaxed ScCl₃: space group R-3, 8 atoms in the primitive cell, 27.59 Å³ per atom, 2.28 g/cm³", "Neighbours: Sc has 6 Cl at 2.48 Å [ScCl₆ octahedron, angles 84 to 95°]. Cl has 2 Sc at 2.48 Å (96° apart). The shortest Sc–Sc distance is 3.67 Å.", "The strongest bonds, judged by their lengths, form layers, and the shortest contact between those is Cl–Cl at 4.02 Å.", "Formation energy: −2.207 eV per atom, from hcp Sc (space group P6_3/mmc) and Cl₂ molecules.", "Magnetism: no moments survive from a start with parallel spins.", "Band gap (PBEsol): 3.87 eV, indirect, from a point near k = (0.23, −0.07, 0.04) to a point near k = (0.57, −0.29, 0.2). The least direct gap is 3.90 eV, at the zone-boundary point k = (0.5, 0, 0.5). Here k is in the reciprocal axes of the conventional cell."]}, "run_times": {"this_calculation": ["PBEsol single point (8 atoms, 50 k-points, spin-polarised): 7 s on 4 vCPUs (AMD EPYC).", "PBEsol relaxation (8 atoms, 50 k-points, 8 steps): 19 s on 4 vCPUs (Intel Xeon).", "PBEsol relaxation (8 atoms, 200 k-points, 2 steps): 8 s on 16 vCPUs (Intel Xeon).", "PBEsol single point with band energies, 3 runs (8 atoms, 50 k-points): from 4 s (bands at 15 k-points) to 7 s (bands at 65 k-points) on 4 vCPUs (AMD EPYC), summing to 18 s.", "Together these used 5.1 vCPU-minutes."]}}